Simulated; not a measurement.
{"formula": "Zr4NiGe", "space_group": "I422", "property": "optical response and colour of a metal", "method": {"name": "r²SCAN", "program": "dft", "known_error": "In our tests on 21 metals, its reflectance near 633 nm missed the measured one by 4 percentage points in the median, but by 19 to 28 in copper, TiN and AuAl₂, and in an earlier test by 38 in VN."}, "notes": ["The spectrum is that of independent particles, without local fields or spin–orbit coupling. The free electrons' damping isn't calculated, but taken as 0.1 eV. The transitions between bands are smeared by 0.1 eV, and their lifetimes, which would smooth peaks and dips, are left out.", "A reflectance is a flat surface's at normal incidence, and the colour is that of its mirror reflection in daylight. They and ε are means over polarisations. The film is free-standing and has that mean ε, and the sunlight is AM1.5G. The sphere is far smaller than the wavelength, and a value for a range is a mean over photon energy.", "The lowest plasmon is taken as the first energy at which ε₁ rises through zero with an ε₂ under 2, or under 5 if that zero is sharp. The strongest peak of energy loss can lie far higher. Over 8 eV ε₁ often grazes zero, so the plasmon can be many eV wide, and another zero could have counted. Its energy hasn't been tested against measurement."], "values": {"unscreened_plasma_energy_of_free_electrons_eV": 2.96, "least_unscreened_plasma_energy_over_polarisations_eV": 2.74, "polarisation_of_plasmon_and_onset": "along c", "lowest_plasmon_eV": 16.9, "interband_onset_eV": null, "reflectance_percent": {"450 nm": 53, "550 nm": 51, "633 nm": 58, "650 nm": 60}, "permittivity_at_633_nm": {"ε1": -5.7, "ε2": 15}, "interband_ε2": {"0.5 eV": 96, "0.75 eV": 57, "1 eV": 43, "1.25 eV": 38, "1.5 eV": 32, "2 eV": 15, "3 eV": 12, "5 eV": 9.0}, "plasmonic_quality_−ε1/ε2_at_633_nm": 0.38, "colour_CIELAB": {"L*": 77, "a*": 3, "b*": 0, "C*": 3}, "sunlight_absorbed_by_an_opaque_piece_percent": 38, "daylight_through_a_10_nm_film_percent": 28, "width_of_hyperbolic_range_eV": 0.0, "absorption_of_a_small_sphere_in_water_um2_per_um3": {"400 to 700 nm": 17, "700 to 1350 nm": 4.4}, "mean_interband_ε2_from_800_to_2500_nm": 49}, "structure": {"cell": {"a": 6.528, "c": 5.427}, "sites": [["Zr", "8j", 0.1594, 0.6594, 0.25], ["Ni", "2a", 0, 0, 0], ["Ge", "2b", 0, 0, 0.5]], "relaxed_in": "r²SCAN", "starting_structure": "a calculated one from the Alexandria database"}, "ground_state": {"method": "r²SCAN", "program": "dft", "energy_above_hull_meV_per_atom": 46, "magnetic_order": "none"}, "notes_on_the_results": {"notes": ["The free electrons' plasma energy is 2.96 eV (2.7 across c and 3.3 along c). The plasmon is given for light polarised along c, where the crystal conducts best. That polarisation's ε₁ first rises through zero at 3.70 eV, but with an ε₂ of 8.3 that is too damped to count as a plasmon. The lowest zero that is sharp, or has little loss, is the plasmon at 16.90 eV.", "For light polarised along c, the ε₂ of the transitions between bands is already over 1 at 0.3 eV, the lowest energy that is looked at, so no onset is given. A clear window, in which it stays under 1 just above the plasmon, is looked for only where the plasmon lies under 5 eV.", "At 633 nm, depending on the polarisation, it reflects 55% across c and 64% along c, a contrast of 9 points.", "The absorption of a small sphere of it in water has no strong, clear peak between 0.5 and 5 eV, but rises to 48 μm² per μm³ by 5 eV. The sphere's plasmon needs ε₁ near −3.5 and a small ε₂.", "From 3.71 eV to 4.33 eV, ε₁ is negative for one polarisation and positive for another, and that is the widest of several such stretches. But to count as hyperbolic it has to be larger in size than ε₂ in both, and no such range is 0.05 eV wide. Within that stretch it comes nearest at 3.86 eV, where ε is −1.2 + 9.1i across c and 1.2 + 8.7i along c."]}, "run_times": {"this_property": ["r²SCAN single point with independent-particle optics (6 atoms, 8×8×8 k-mesh, 100 bands, k·p interpolation between the k-points): 60 s on 4 vCPUs (AMD EPYC)."]}}